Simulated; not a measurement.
{"formula": "LiBa2NpO6", "space_group": "C2/m", "property": "electric field gradients and quadrupole couplings", "method": {"name": "r²SCAN", "program": "dft", "known_error": "In our tests on 74 crystals, 83 quadrupole couplings of various elements lay typically 10% from the measured ones, and within 25% four times in five, though small ones can be far off."}, "notes": ["The gradients are for atoms at rest. Vzz is the tensor's principal value of largest size. A coupling is the size of eQVzz/h, for the isotope's tabulated quadrupole moment Q (Stone, IAEA, INDC(NDS)-0833, 2021). A site's number counts its element's sites in the structure's order. The gradients are calculated with harder PAW data than usual, which can change the gradients at elements other than Np by about a tenth.", "Spin–orbit coupling is left out, which can move the gradients at and beside Np. In our tests it moved some heavy elements' by next to nothing, and Bi's in Bi₂Se₃ by over half.", "The remaining notes are on the crystal's structure and ground state.", "Where empty 5f levels set the gap, that in r²SCAN can be far narrower than a hybrid functional's, and we haven't tested it against measurement.", "With spin–orbit coupling a gap in r²SCAN is usually too narrow, so it needn't be nearer the real one than the gap without."], "caution": "Some of these results are doubtful; see the notes after them.", "values": {"sites": {"Li": {"Vzz_1e21_V_per_m2": 0.005, "asymmetry": 0.08, "isotope": "7Li", "quadrupole_coupling_size_MHz": 0.005, "highest_NQR_line_MHz": 0.0025}, "Ba": {"Vzz_1e21_V_per_m2": -0.96, "asymmetry": 0.73, "isotope": "137Ba", "quadrupole_coupling_size_MHz": 5.5, "highest_NQR_line_MHz": 2.99}, "Np": {"Vzz_1e21_V_per_m2": -1.53, "asymmetry": 0.81, "Vzz_axis": "at 45° to its shortest bond (to O)"}, "O1": {"Vzz_1e21_V_per_m2": 2.44, "asymmetry": 0.1, "isotope": "17O", "quadrupole_coupling_size_MHz": 1.51, "highest_NQR_line_MHz": 0.453}, "O2": {"Vzz_1e21_V_per_m2": 2.41, "asymmetry": 0.02, "isotope": "17O", "quadrupole_coupling_size_MHz": 1.49, "highest_NQR_line_MHz": 0.447}}}, "structure": {"cell": {"a": 10.261, "b": 5.919, "c": 5.943, "beta": 125.39}, "sites": [["Li", "2a", 0, 0, 0], ["Ba", "4i", 0.2505, 0, 0.7507], ["Np", "2d", 0, 0.5, 0.5], ["O", "4i", 0.2604, 0, 0.2869], ["O", "8j", 0.0134, 0.2603, 0.7525]], "relaxed_in": "r²SCAN", "starting_structure": "a calculated one from the Alexandria database"}, "ground_state": {"method": "r²SCAN", "program": "dft", "energy_above_hull_meV_per_atom": 0, "magnetic_order": "none"}, "notes_on_the_results": {"notes": ["Where the asymmetry is near 1, Vzz's sign and axis say little."]}, "run_times": {"this_property": ["r²SCAN single point with electric field gradients (10 atoms, 280 k-points, 800 eV cutoff): 58 s on 4 vCPUs (Intel Xeon)."]}}